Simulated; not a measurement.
{"formula": "V2Ir5Pt", "space_group": "Amm2", "property": "Mössbauer parameters", "of": {"nucleus": "193Ir"}, "method": {"name": "r²SCAN", "program": "dft", "known_error": "These runs use's own PAW data, which differ from the ground state's."}, "notes": ["Spin–orbit coupling is left out, which can move the gradients at and beside Ir and Pt. In our tests it moved some heavy elements' by next to nothing, and Bi's in Bi₂Se₃ by over half.", "Where the asymmetry is near 1, the signs and Vzz's axis say little."], "values": {"sites": {"Ir1": {"isomer_shift_mm_per_s": 0.67, "quadrupole_splitting_mm_per_s": -0.99, "Vzz_1e21_V_per_m2": -5.74, "asymmetry": 0.86, "Vzz_axis": "along a"}, "Ir2": {"isomer_shift_mm_per_s": 0.55, "quadrupole_splitting_mm_per_s": 0.94, "Vzz_1e21_V_per_m2": 6.05, "asymmetry": 0.15, "Vzz_axis": "towards a neighbouring V"}, "Ir3": {"isomer_shift_mm_per_s": 0.57, "quadrupole_splitting_mm_per_s": -1.45, "Vzz_1e21_V_per_m2": -8.6, "asymmetry": 0.76, "Vzz_axis": "along a"}}, "mean_isomer_shift_mm_per_s": 0.58}, "structure": {"cell": {"a": 4.337, "b": 5.456, "c": 9.394}, "sites": [["V", "2a", 0, 0, 0], ["V", "2b", 0.5, 0, 0.3268], ["Ir", "2a", 0, 0, 0.4947], ["Ir", "4d", 0, 0.2475, 0.2451], ["Ir", "4e", 0.5, 0.2492, 0.0779], ["Pt", "2b", 0.5, 0, 0.8302]], "relaxed_in": "r²SCAN", "starting_structure": "a calculated one from the Open Quantum Materials Database"}, "ground_state": {"method": "r²SCAN", "program": "dft", "energy_above_hull_meV_per_atom": 25, "magnetic_order": "none"}, "notes_on_the_results": {"notes": ["The parameters are for atoms at rest. Velocities are for the γ ray of 73 keV. The splitting has the sign of eQVzz, for the ground level's tabulated quadrupole moment Q of +751 mb (Stone, IAEA, INDC(NDS)-0833, 2021). A site's number counts its element's sites in the structure's order.", "By Löwdin's projections in the DFT code, Ir1's d orbitals hold 7.88 electrons, and dxy + dx²−y² − (dxz + dyz)/2 − dz² is +0.01, with z along the axis of Vzz; Ir2's d orbitals hold 7.90 electrons, and dxy + dx²−y² − (dxz + dyz)/2 − dz² is −0.01, with z along the axis of Vzz; Ir3's d orbitals hold 7.89 electrons, and dxy + dx²−y² − (dxz + dyz)/2 − dz² is +0.03, with z along the axis of Vzz. These counts move charge from anions to cations, so they compare only between sites with like neighbours, and to about 0.03 electron. A positive imbalance makes Vzz more positive, but uneven p orbitals, which aren't counted, often outweigh it.", "The isomer shift is against Ir metal, from the density at the nucleus by a straight line that is fitted to the measured shifts of 7 sites. So few sites make the known error itself unsure, and five of them are complex ions, which we calculated in salts of our own choice."]}, "run_times": {"this_property": ["r²SCAN single point with electric field gradients (8 atoms, 3,510 k-points): 4.2 min on 4 vCPUs (Intel Xeon).", "r²SCAN single point with electric field gradients on a coarser k-mesh as a check (8 atoms, 1,728 k-points): 1.8 min on 4 vCPUs (Intel Xeon).", "r²SCAN single point (8 atoms, 864 k-points): 58 s on 4 vCPUs (AMD EPYC).", "Together these used 28 vCPU-minutes."]}}